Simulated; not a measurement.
{"formula": "TaCoIrCu", "space_group": "F-43m", "property": "plasma frequency and Fermi velocity", "method": {"name": "r²SCAN", "program": "The DFT code and BoltzTraP2 26.3.1", "known_error": "In our tests on 28 metals, its plasma frequencies missed the measured ones by 13% in the median and were mostly too high, most of all in the magnets Fe and FeSn, at 1.7 and 2.6 times the measured."}, "notes": ["BoltzTraP2 interpolated the bands from 189 irreducible k-points. The sums over the Fermi surface are at 300 K, without spin–orbit coupling, averaged over magnetic domains. The plasma frequency is Drude's, unscreened. All electrons are taken to have one mean free path λ, which isn't calculated. Correlations that make electrons heavier are left out.", "These are the figures of the magnetic order that is given, and can change much with that order.", "The remaining notes are on the crystal's structure and ground state.", "r²SCAN puts the magnetic metals Cr, Fe and Co too low in energy beside many of their compounds, so one that has been made can seem unstable, most of all where that element is among its competing phases.", "A non-collinear magnetic order, of which none was calculated, may be lower.", "r²SCAN can give a metal moments that are too large, or that the real one lacks, and can choose the wrong order."], "caution": "The crystal's structure or ground state is in some doubt; see the notes after the results.", "values": {"plasma_frequency_eV": 3.48, "rms_fermi_velocity_1e5_m_per_s": 4.0, "resistivity_times_mean_free_path_1e-16_ohm_m2": 17.4}, "structure": {"cell": {"a": 6.03}, "sites": [["Ta", "4a", 0, 0, 0], ["Co", "4c", 0.25, 0.25, 0.25], ["Ir", "4d", 0.75, 0.75, 0.75], ["Cu", "4b", 0.5, 0.5, 0.5]], "relaxed_in": "r²SCAN", "starting_structure": "a calculated one from the Alexandria database"}, "ground_state": {"method": "r²SCAN", "program": "dft", "energy_above_hull_meV_per_atom": 66, "magnetic_order": "antiferromagnetic"}, "notes_on_the_results": {"notes": ["On their own k-mesh, these sums have 0.40 states per eV and atom at the Fermi level.", "The remaining notes are on the crystal's structure and ground state.", "In its magnetic order, a distortion strains the crystal by up to 2.2%, which is averaged out in the structure that is given."]}, "run_times": {"this_property": ["r²SCAN single point with band energies, 3 runs (8 atoms, 2,048 k-points, spin-polarised): from 23 s (bands at 189 k-points) to 91 s (bands at 320 k-points) on 16 vCPUs, summing to 2.5 min.", "BoltzTraP2, band interpolation and Boltzmann transport, 2 runs (8 atoms, 10 bands): 6 s (75 irreducible k-points) and 8 s (189 irreducible k-points) on 4 vCPUs (AMD EPYC).", "Together these used 41 vCPU-minutes."]}}